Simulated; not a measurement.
{"formula": "UH2I2Cl2", "space_group": "C2/m", "property": "band gap", "method": {"name": "HSE06, without phonons or spin–orbit coupling", "program": "dft", "known_error": "We have no test on such magnets, and in our tests on four magnetic dioxides of actinides HSE06 missed the measured gap by 0.3 eV on average."}, "notes": ["The least direct gap is taken within one spin.", "HSE06's band edges were sought on its k-mesh, at points where the ground state's bands lie at or near their edges, and where its own levels pointed to a narrower gap. So a place that symmetry doesn't fix is usually taken from those bands, and is only rough.", "Spin–orbit coupling, which is left out, splits a partly filled f shell, and may change this gap markedly.", "Coordinates of k are in the reciprocal axes of the conventional cell.", "The remaining notes are on the crystal's structure and ground state.", "A partly filled 5f shell has several states in r²SCAN, and a calculation can end in one that is up to 0.1 eV per atom above the lowest, with another gap and another ranking of the magnetic orders.", "The ground state's moments on uranium are the spins alone, without the orbital moments that spin–orbit coupling brings. The real moments on uranium, and their order, may be quite different, or they may vanish.", "r²SCAN puts the filled 5f levels of uranium too high and the empty ones too low, so the real gap may be much wider than r²SCAN's, as it was by 1.5 to 2 eV in our tests of three dioxides.", "r²SCAN+rVV10 can choose the wrong magnetic order, or give one to a crystal that really has none."], "caution": "The crystal's structure or ground state is in some doubt; see the notes after the results.", "structure": {"cell": {"a": 13.767, "b": 4.43, "c": 9.542, "beta": 133.3}, "sites": [["U", "2a", 0, 0, 0], ["H", "4i", 0.0356, 0, 0.524], ["I", "4i", 0.4282, 0, 0.1418], ["Cl", "4i", 0.2356, 0, 0.3202]], "relaxed_in": "r²SCAN+rVV10", "starting_structure": "a calculated one from the Alexandria database"}, "values": {"band_gap_eV": 3.0, "gap_type": "indirect", "valence_top_at": "zone-boundary point k = (0, 0, 0.5)", "conduction_bottom_at": "near k = (0, 0.4, 0.5)", "least_direct_gap_eV": 3.08, "least_direct_gap_at": "zone-boundary point k = (0.5, 0.5, −0.5)", "band_gap_with_spin_orbit_eV": null}, "ground_state": {"method": "r²SCAN+rVV10", "program": "dft", "energy_above_hull_meV_per_atom": 40, "band_gap_eV": 1.06, "band_gap_with_spin_orbit_eV": 0.85, "magnetic_order": "ferromagnetic", "kind_of_order_is_decided_in_this_method": false}, "notes_on_the_results": {"notes": ["Both edges belong to the majority spin.", "HSE06 with spin–orbit coupling isn't set up here for magnets. The change that the coupling makes in r²SCAN+rVV10 would leave a gap of 2.79 eV, but what it does to this partly filled shell there needn't hold in HSE06.", "The remaining notes are on the crystal's structure and ground state.", "The magnetic order is undecided, since the lowest states are too close to rank with confidence."]}, "run_times": {"this_property": ["HSE06 single point with band energies, 2 runs (7 atoms, 45 k-points, bands at 6 k-points, spin-polarised): 6.7 to 7.2 min each on 16 vCPUs (Intel Xeon).", "PBEsol+U single point, 2 runs (7 atoms, 24 k-points, spin-polarised): 15 to 34 s each on 4 vCPUs (Intel Xeon).", "PBEsol+U search for the lowest filling of the orbitals (7 atoms, 24 k-points, spin-polarised, light settings): 2.4 min on 4 vCPUs (Intel Xeon).", "Together these used 3.9 vCPU-hours."]}}